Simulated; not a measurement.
{"formula": "LiMnF5", "space_group": "Pmmn", "property": "Bader charges", "method": {"name": "r²SCAN+U (U = 1.7 eV on Mn), with Bader's analysis of the density", "program": "our DFT code", "known_error": "In our tests on over 100 crystals, our DFT code's and VASP's mean charges of an element differed by 0.01 e in the median, and by about 0.3 e at most, in perchlorates, where our DFT code's match a calculation with all the electrons."}, "notes": ["A Bader charge is not an oxidation state: in a salt it's usually smaller, and in an alloy it also counts how the atoms share the space.", "Our own script averages the atoms' charges, and gives any maximum of the density on a bond between two like atoms of a non-metal or metalloid to those atoms.", "The remaining notes are on the crystal's structure and ground state.", "In our tests on five chlorides and bromides, the gap in r²SCAN with a U was up to 1.5 eV too narrow. We have tested no fluoride, whose gap may be several eV too narrow.", "r²SCAN+U can choose the wrong magnetic order, or give one to a crystal that really has none."], "values": {"mean_charges_e": {"Li": 0.93, "Mn": 2.32, "F": -0.65}, "mean_basin_volumes_Å3": {"Li": 3.2, "Mn": 6.2, "F": 15.2}}, "structure": {"origin_choice": 2, "cell": {"a": 6.554, "b": 7.02, "c": 3.719}, "sites": [["Li", "2a", 0.25, 0.25, 0.0596], ["Mn", "2b", 0.25, 0.75, 0.2494], ["F", "2b", 0.25, 0.75, 0.7513], ["F", "4e", 0.25, 0.0037, 0.2523], ["F", "4f", 0.0225, 0.25, 0.7482]], "relaxed_in": "r²SCAN+U (U = 1.7 eV on Mn)", "starting_structure": "a calculated one from the Materials Project"}, "ground_state": {"method": "r²SCAN+U", "program": "our DFT code", "energy_above_hull_meV_per_atom": 36, "magnetic_order": "antiferromagnetic"}, "notes_on_the_results": {"notes": ["The remaining notes are on the crystal's structure and ground state.", "Another structure of this formula, one from the Materials Project in space group P-1, lies 14 meV per atom below the crystal."]}, "run_times": {"this_property": ["Our DFT code, r²SCAN+U single point with Bader charges (28 atoms, 120 k-points, spin-polarised): 31 s on 16 vCPUs (Intel Xeon)."]}}